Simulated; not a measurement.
{"molecule": "InMe(NiPr2)", "what": "The cross section and rate for the ionisation of (diisopropylamido)(methyl)indium by electrons, with its polarisability, in the gas", "formula": "C7H17InN", "ligands": {"Me": "methyl", "NiPr2": "diisopropylamido"}, "about": "Each species is calculated as one molecule in vacuum, in its lowest form found. Molecules are chosen to fill series, and some have never been made.", "series": ["The ions of MMe(NiPr2), in the gas", "The ions of InMeX, in the gas"], "method": {"structure": "The lowest form found of the neutral, a doublet, from starts that the learned potential OrbMol-v2 proposed. It was relaxed in ωB97X-D3(BJ), in PySCF.", "cross_section": "The binary-encounter-Bethe (BEB) model of Kim and Rudd (Phys. Rev. A 50, 3954), a formula with no fitted constant, on the binding and kinetic energies of Hartree–Fock orbitals from PySCF 2.15.1. Those are in def2-TZVP. The level with the largest share (99%) of the orbital that ωB97X-D3(BJ)'s ion lacks is moved to ωB97M-V's vertical ionisation energy, as is any that lies above that, and the others keep Hartree–Fock's energies, which are often too deep. The rates depend strongly on those levels, so they're rougher than the peak. It's the total over all the ions that a collision gives, but leaves out excitation followed by autoionisation. Orbitals of like energies are listed together. Atoms beyond Ne have that basis uncontracted, and SBKJC core potentials, after Huo and Kim (Chem. Phys. Lett. 319, 576). Ionisation from those cores is left out.", "on_G₀W₀'s_levels": "The same sum, on ωB97X-D3(BJ)'s orbitals in that basis, with their binding energies from PySCF's G₀W₀ (density-fitted, by analytic continuation), and with no level moved. Each estimates a band of the photoelectron spectrum, without spin–orbit coupling, though beyond about 20 eV a real band often breaks up into satellites. Levels that DFT puts deeper than 40 eV only keep DFT's energies, and are marked so. A level's make-up is Löwdin's, in the free atoms' orbitals. Each spin has levels of its own, which only roughly stand for the ion's multiplets.", "dipole_and_polarisability": "ωB97M-V without its VV10 term, in PySCF, with all electrons in x2c-TZVPPall and diffuse functions. The polarisability is the electronic part alone, from the dipole in small static fields."}, "checks_against_measurements": ["On 13 measured peak cross sections of main-group molecules (etchants, CO2 and halides of Si, Ga, Ge and Sn), BEB on Hartree–Fock's levels is off by a mean of 1.54 Å² (20.6%), and it misses the limits that were set beforehand (20% in values, 50% in their differences, and 85% of those with the right sign). Its mean signed error is -9.8%, and its largest is 3.71 Å². Its differences between related molecules are 38% off, and 10 of the 11 that are clearly not zero have the right sign. On those 13, BEB on G₀W₀'s levels is off by 22.7%, and misses the limits too. On 7 more (alcohols, oxides of nitrogen and C2H2), which are too few to judge, the two are off by 12.5% and 20.6%, or 16.1% and 19.5% with a rough value for SiMe4.", "The rates, and the cross sections away from the peak, aren't checked.", "On 240 measured photoelectron bands up to 20 eV, of 50 small closed-shell molecules with no metal (matched in order), G₀W₀ is off by a mean of 0.24 eV (1.6%) and at most 1.0 eV, which passes the limit of 3% that was set beforehand. On 58 measured first bands of closed shells, many with heavy atoms, G₀W₀ is off by a mean of 0.15 eV (1.3%) and at most 0.5 eV, which passes the limit of 3% that was set beforehand. Radicals' aren't checked.", "On 16 measured polarisabilities (of hydrides, halides, three metallocenes and OsO4), ωB97M-V is off by a mean of 0.31 Å³ (3.6%), which passes the limit of 6% that was set beforehand, as do its trends. It had no case like this one, so this counts as unchecked."], "vertical_ionisation_energy_eV": {"ωB97M-V": 6.78, "PBE0-D3(BJ)": 6.7, "r²SCAN-D4": 6.71, "B2GP-PLYP-D3(BJ)": 6.68}, "Hartree–Fock_orbitals_[binding_eV,kinetic_eV,electrons]": [[7.4, 24.3, 1, "moved to the ionisation energy"], [8.7, 43.5, 2], [9.9, 34.1, 1], [10.9, 37.2, 1], [12.2, 36.6, 2], [12.3, 30.3, 1], [12.7, 33.3, 2], [13.0, 27.9, 1], [13.3, 32.6, 4], [13.9, 31.1, 2], [14.4, 27.0, 4], [14.7, 26.2, 4], [15.0, 28.0, 4], [15.6, 27.3, 2], [16.1, 28.1, 2], [16.9, 27.4, 2], [17.4, 27.0, 2], [20.4, 34.5, 2], [21.4, 37.4, 2], [24.5, 40.6, 2], [25.1, 35.1, 4], [26.0, 55.3, 2], [27.4, 119.4, 8], [27.6, 104.5, 2], [28.6, 37.2, 2], [32.0, 44.6, 2], [96.8, 89.6, 6], [144.1, 59.7, 2], [305.3, 435.9, 14], [422.0, 601.9, 2]], "BEB_cross_section_Å²": {"8 eV": 0.245, "10 eV": 0.836, "12 eV": 1.65, "15 eV": 3.68, "20 eV": 9.12, "30 eV": 17.0, "50 eV": 23.8, "70 eV": 25.3, "100 eV": 24.7, "200 eV": 19.7, "500 eV": 11.7, "1000 eV": 7.14}, "its_peak": {"eV": 75, "Å²": 25.3}, "BEB_rate_coefficient_for_Maxwellian_electrons_m³_per_s": {"kT = 2 eV": {"value": 1.1e-15, "with_the_methods'_highest_and_lowest_ionisation_energies": [1.1e-15, 1.1e-15]}, "kT = 3 eV": {"value": 6.4e-15, "with_the_methods'_highest_and_lowest_ionisation_energies": [6.4e-15, 6.6e-15]}, "kT = 5 eV": {"value": 3.5e-14, "with_the_methods'_highest_and_lowest_ionisation_energies": [3.5e-14, 3.6e-14]}, "kT = 10 eV": {"value": 1.7e-13, "with_the_methods'_highest_and_lowest_ionisation_energies": [1.7e-13, 1.8e-13]}}, "on_G₀W₀'s_levels": {"G₀W₀_levels_[binding_eV,kinetic_eV,electrons,make-up]": [[6.9, 27.5, 1, "35% In 5p, 28% In 5s"], [7.6, 44.2, 2, "69% N 2p"], [9.4, 37.4, 1, "46% C 2p, 24% N 2p"], [9.9, 39.0, 1, "45% C 2p, 26% N 2p"], [11.4, 36.9, 2, "63% C 2p, 28% H 1s"], [11.8, 29.0, 1, "50% C 2p, 27% H 1s"], [11.9, 34.1, 2, "66% C 2p, 28% H 1s"], [12.3, 32.4, 4, "55% C 2p, 32% H 1s"], [12.5, 32.7, 1, "60% C 2p, 31% H 1s"], [13.0, 30.9, 2, "49% C 2p, 25% H 1s"], [13.5, 27.5, 5, "57% C 2p, 36% H 1s"], [13.8, 27.4, 4, "60% C 2p, 34% H 1s"], [14.1, 29.1, 3, "58% C 2p, 32% H 1s"], [14.5, 28.0, 2, "64% C 2p, 26% H 1s"], [14.8, 28.7, 2, "62% C 2p, 23% H 1s"], [15.6, 28.4, 2, "66% C 2p, 22% H 1s"], [16.0, 27.8, 2, "61% C 2p, 21% H 1s"], [18.2, 35.0, 2, "38% C 2p, 25% H 1s"], [19.1, 38.7, 2, "33% C 2s, 29% H 1s"], [21.5, 46.7, 2, "43% C 2s, 35% H 1s"], [22.1, 36.5, 4, "48% C 2s, 34% H 1s"], [22.5, 67.2, 2, "30% In 4d, 24% C 2s"], [23.7, 116.6, 8, "95% In 4d"], [23.8, 90.5, 2, "64% In 4d"], [24.8, 37.4, 2, "60% C 2s, 21% H 1s"], [27.0, 44.7, 2, "36% C 2s, 34% N 2s"], [84.5, 89.9, 6, "100% In 4p", "DFT's"], [127.6, 60.5, 2, "99% In 4s", "DFT's"], [279.4, 435.5, 14, "99% C 1s", "DFT's"], [391.1, 601.4, 2, "100% N 1s", "DFT's"]], "BEB_cross_section_Å²": {"8 eV": 0.267, "10 eV": 1.08, "12 eV": 2.08, "15 eV": 5.08, "20 eV": 11.4, "30 eV": 20.4, "50 eV": 27.5, "70 eV": 28.9, "100 eV": 28.0, "200 eV": 22.1, "500 eV": 13.0, "1000 eV": 7.92}, "its_peak": {"eV": 72, "Å²": 28.9}, "BEB_rate_coefficient_for_Maxwellian_electrons_m³_per_s": {"kT = 2 eV": 1.4e-15, "kT = 3 eV": 8.2e-15, "kT = 5 eV": 4.5e-14, "kT = 10 eV": 2.1e-13}, "agreement": "Its first level, at 6.94 eV, is 2% above ωB97M-V's vertical ionisation energy. Its peak is 14% above that on Hartree–Fock's levels, and its rate at kT = 3 eV is 28% above theirs."}, "in_ωB97M-V": {"dipole_moment_D": 0.25, "mean_polarisability_Å³": 21.5}, "atoms_in_ωB97X-D3(BJ)_Å": "In 0.000 0.000 0.000; C -0.403 1.421 -1.620; H -0.847 2.331 -1.185; H 0.529 1.690 -2.137; H -1.112 0.987 -2.341; C -2.799 -1.691 -1.240; C -2.883 -1.077 0.164; C -3.543 0.306 0.120; N -1.581 -1.019 0.838; C -1.447 -1.926 1.975; C -0.253 -1.551 2.850; C -1.358 -3.401 1.557; H -3.795 -1.782 -1.704; H -2.339 -2.690 -1.202; H -2.182 -1.060 -1.902; H -3.539 -1.731 0.769; H -4.545 0.261 -0.337; H -3.638 0.716 1.137; H -2.936 1.008 -0.475; H -2.354 -1.812 2.604; H -0.213 -2.183 3.751; H -0.314 -0.498 3.167; H 0.697 -1.693 2.306; H -2.234 -3.702 0.962; H -0.457 -3.563 0.942; H -1.305 -4.065 2.436", "run_times": ["ωB97X-D3(BJ) relaxations of a neutral species, with its vibrations, and its single points in four functionals and with spin–orbit coupling, and its ions at that structure, its Hartree–Fock orbitals and its dipole in small fields, in PySCF (26 atoms): 1,479 s on 16 vCPUs (Intel Xeon).", "ωB97X-D3(BJ) single points of a neutral and its cation, with the neutral's Hartree–Fock orbitals and G0W0 levels, in PySCF (26 atoms): 484 s on 16 vCPUs (AMD EPYC)."]}